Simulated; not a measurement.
{"formula": "CoIr3", "space_group": "Pmm2", "property": "electric field gradients and quadrupole couplings", "method": {"name": "r²SCAN", "program": "dft", "known_error": "These runs use the DFT code's usual PAW data, as the ground state did."}, "notes": ["The gradients are for atoms at rest. Vzz is the tensor's principal value of largest size. A coupling is the size of eQVzz/h, for the isotope's tabulated quadrupole moment Q (Stone, IAEA, INDC(NDS)-0833, 2021). A site's number counts its element's sites in the structure's order.", "Spin–orbit coupling is left out, which can move the gradients at and beside Ir. In our tests it moved some heavy elements' by next to nothing, and Bi's in Bi₂Se₃ by over half.", "The gradients are those of the magnetic state, whose order, uneven filling of the orbitals or slight distortion can give a site a gradient or an asymmetry that the structure's symmetry forbids. Where it makes a site's atoms differ, the largest is given. An NQR line leaves out the hyperfine field of that order, which would split it.", "The remaining notes are on the crystal's structure and ground state.", "r²SCAN puts the magnetic metals Cr, Fe and Co too low in energy beside many of their compounds, so one that has been made can seem unstable, most of all where that element is among its competing phases.", "r²SCAN can give a metal moments that are too large, or that the real one lacks, and can choose the wrong order."], "caution": "Some of these results are doubtful; see the notes after them.", "structure": {"cell": {"a": 2.701, "b": 4.31, "c": 4.673}, "sites": [["Co", "1a", 0, 0, 0], ["Ir", "1b", 0, 0.5, 0.3283], ["Ir", "1c", 0.5, 0, 0.499], ["Ir", "1d", 0.5, 0.5, 0.8353]], "relaxed_in": "r²SCAN", "starting_structure": "a calculated one from the Alexandria database"}, "values": {"sites": {"Co": {"Vzz_1e21_V_per_m2": 0.67, "asymmetry": 0.27, "isotope": "59Co", "quadrupole_coupling_size_MHz": 6.77, "highest_NQR_line_MHz": 1.44}, "Ir1": {"Vzz_1e21_V_per_m2": -3.45, "asymmetry": 0.68, "Vzz_axis": "along c", "isotope": "191Ir", "quadrupole_coupling_size_MHz": 68.0, "highest_NQR_line_MHz": 36.5}, "Ir2": {"Vzz_1e21_V_per_m2": 0.36, "asymmetry": 0.08, "Vzz_axis": "along b", "isotope": "191Ir", "quadrupole_coupling_size_MHz": 7.17, "highest_NQR_line_MHz": 3.59}, "Ir3": {"Vzz_1e21_V_per_m2": -2.86, "asymmetry": 0.24, "Vzz_axis": "along a (towards a neighbouring Ir)", "isotope": "191Ir", "quadrupole_coupling_size_MHz": 56.4, "highest_NQR_line_MHz": 28.5}}}, "ground_state": {"method": "r²SCAN", "program": "dft", "energy_above_hull_meV_per_atom": 32, "magnetic_order": "ferromagnetic"}, "notes_on_the_results": {"notes": ["At Ir2, a coarser mesh of k-points changes the gradient by 11%.", "By Löwdin's projections in the DFT code, Ir1's d orbitals hold 7.87 electrons, and dxy + dx²−y² − (dxz + dyz)/2 − dz² is −0.05, with z along the axis of Vzz; Ir2's d orbitals hold 7.92 electrons, and dxy + dx²−y² − (dxz + dyz)/2 − dz² is +0.18, with z along the axis of Vzz; Ir3's d orbitals hold 7.94 electrons, and dxy + dx²−y² − (dxz + dyz)/2 − dz² is +0.01, with z along the axis of Vzz. These counts move charge from anions to cations, so they compare only between sites with like neighbours, and to about 0.03 electron. A positive imbalance makes Vzz more positive, but uneven p orbitals, which aren't counted, often outweigh it.", "The gradient at Ir1, Ir2 and Ir3 is less sure than the known error says.", "At Co, a coarser mesh of k-points may change the gradient by up to a quarter, or by 0.04 × 10²¹ V/m² where it is small.", "The remaining notes are on the crystal's structure and ground state.", "Another structure of this formula, one built by analogy with a form of NiIr₃, in space group I4/mmm, lies 30 meV per atom below the crystal."]}, "run_times": {"this_property": ["r²SCAN single point with electric field gradients (4 atoms, 17,748 k-points, spin-polarised): 1.9 min on 16 vCPUs (Intel Xeon).", "r²SCAN single point with electric field gradients on a coarser k-mesh as a check (4 atoms, 7,280 k-points, spin-polarised): 94 s on 16 vCPUs (Intel Xeon).", "r²SCAN single point (4 atoms, 4,056 k-points, spin-polarised): 60 s on 16 vCPUs (AMD EPYC).", "Together these used 72 vCPU-minutes."]}}